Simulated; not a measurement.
{"formula": "Na3LiNiSeO6", "space_group": "C2", "property": "Bader charges", "method": {"name": "r²SCAN+U (U = 2.4 eV on Ni), with Bader's analysis of the density", "program": "our DFT code", "known_error": "In our tests on over 100 crystals, our DFT code's and VASP's mean charges of an element differed by 0.01 e in the median, and by about 0.3 e at most, in perchlorates, where our DFT code's match a calculation with all the electrons."}, "notes": ["A Bader charge is not an oxidation state: in a salt it's usually smaller, and in an alloy it also counts how the atoms share the space.", "Our own script averages the atoms' charges, and gives any maximum of the density on a bond between two like atoms of a non-metal or metalloid to those atoms.", "The remaining notes are on the crystal's structure and ground state.", "In our tests on oxides of divalent Mn or Ni, the gap in r²SCAN with a U was mostly too narrow, by up to 1.8 eV.", "r²SCAN+U can choose the wrong magnetic order, or give one to a crystal that really has none."], "caution": "The crystal's structure or ground state is in some doubt; see the notes after the results.", "structure": {"cell": {"a": 5.17, "b": 8.932, "c": 5.507, "beta": 108.54}, "sites": [["Na", "2a", 0, 0, 0], ["Na", "2a", 0, 0.3201, 0], ["Na", "2a", 0, 0.6704, 0], ["Li", "2b", 0, 0.163, 0.5], ["Ni", "2b", 0, 0.8307, 0.5], ["Se", "2b", 0, 0.4966, 0.5], ["O", "4c", 0.2086, 0.6457, 0.6976], ["O", "4c", 0.2181, 0.3512, 0.6983], ["O", "4c", 0.2255, 0.4936, 0.3041]], "relaxed_in": "r²SCAN+U (U = 2.4 eV on Ni)", "starting_structure": "a calculated one from the Open Quantum Materials Database"}, "values": {"mean_charges_e": {"Na": 0.86, "Li": 0.9, "Ni": 1.29, "Se": 2.79, "O": -1.26}, "mean_basin_volumes_Å3": {"Na": 7.6, "Li": 3.0, "Ni": 9.2, "Se": 6.6, "O": 13.2}}, "ground_state": {"method": "r²SCAN+U", "program": "our DFT code", "energy_above_hull_meV_per_atom": 19, "magnetic_order": "ferromagnetic", "kind_of_order_is_decided_in_this_method": false}, "notes_on_the_results": {"notes": ["The remaining notes are on the crystal's structure and ground state.", "The magnetic order is undecided, since the lowest states are too close to rank with confidence.", "The gap depends on the order: in r²SCAN+U and on the same k-points, another state, with opposed spins and no net moment, has a gap that is 0.05 eV wider."]}, "run_times": {"this_property": ["Our DFT code, r²SCAN+U single point with Bader charges (12 atoms, 360 k-points, spin-polarised): 63 s on 16 vCPUs (Intel Xeon)."]}}